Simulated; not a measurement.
{"fragment": "SiHI2", "formula": "SiHI2", "face": "Ti₅Si₃(0001)", "about": "Part of a network of reactions for the thermal atomic layer deposition of Ti5Si3 on itself. The slab was cut from the crystal at rev-vdW-DF2's lattice (a = 7.444, c = 5.105 Å), and is 7.7 Å thick, with its lowest 53% of atoms held and Si and Ti outermost. In rev-vdW-DF2 it had the lowest surface energy of 13 endings of 3 low-index faces that aren't polar, each in its smallest cell, at chemical potentials midway between those of the film's equilibria with its two neighbouring solids. It's a magnet in rev-vdW-DF2, with up to 0.3 μB on an atom, and the learned potentials that proposed its structures take no spin. In rev-vdW-DF2's tests of this slab with Cl, CO and an adatom, a finer k-mesh than the energies' moved an energy of adsorption by up to 0.005 eV (0.2%), and more held layers by 0.08 eV (3.8%), where the percentages are of those energies' mean size. The moments lie in the slab's held underside, and the calculated crystal has none. They vary by a few μB a cell with the method and the k-mesh, at little cost in energy. r²SCAN+rVV10 would make the clean slab a stronger magnet, and 10 meV an atom lower than without spin, but that state isn't used.", "method": "Plane-wave PAW DFT. rev-vdW-DF2 made the structures and vibrations, from starts that learned potentials proposed, and r²SCAN+rVV10, optB88-vdW and RPBE are single points on those structures. optB88-vdW is close kin to rev-vdW-DF2, so their agreement shows little, and RPBE has no dispersion, so it binds large fragments too weakly. A star marks what is adsorbed. Each fragment is alone in its cell on a clean face, where a film that grows is crowded and rough. Energies are electronic, with no zero-point energy unless they say so. The slab is Ti54Si36, with its lowest 48 atoms held, in a cell of 1.44 nm² by 25 Å, with a dipole correction. Its k-mesh is 2×2 shifted for structures and 3×3 shifted for energies, which are extrapolated from a Gaussian smearing of 0.2 eV. Each energy had a search for lower electronic states. rev-vdW-DF2's also tested for a magnet, and the other methods have spin only where it found one. Free molecules and solids were relaxed in rev-vdW-DF2 too, in cells and meshes of their own, and each method has one cutoff for them and the slab. Atoms count as bonded within 1.22 times the sum of their covalent radii plus 0.1 Å, and hollows of different stacking aren't told apart. Wavenumbers are with the slab held still, so by the reduced mass the stretch of a bond to one of its atoms is too low, by up to about half where that atom is much the lighter.", "search": "The learned potential PET-MAD relaxed 112 starts, which were made by docking it at random sites. It then tried 64 changes to the lowest. Another learned potential relaxed 144 more starts. DFT relaxed 5 of the proposed structures.", "known_errors": ["Against 9 binding energies of H, O and small molecules on Ru, Rh and Ir, derived from measurements, the mean absolute error was 0.33 eV (29% of the mean size) in rev-vdW-DF2, 0.49 (43%) in r²SCAN+rVV10, 0.33 (29%) in optB88-vdW and 0.29 (25%) in RPBE. In rev-vdW-DF2, all of them were too strong. RPBE's error is mostly that of NH₃ and two alkanes, which it binds too weakly or not at all. In rev-vdW-DF2, 7 differences between them of over 0.2 eV (0.61 on average) were 25% off, and 100% had the right sign. So rev-vdW-DF2 missed our pass mark (0.2 eV and 25%, with differences under 50% off and 85% right in sign). Trends between faces are barely tested. No measured case had a halogen, a precursor or a large ligand, or was on Mo or a compound.", "A random 75 early fragments were searched again, about three times as hard and from another seed. In rev-vdW-DF2 that found a state over 0.1 eV lower (3% of a mean formation energy) in 6 of them, by at most 0.8 eV. The larger ones among them had had about 50 to 65 starts on PET-MAD, where later ones have 112."], "first_starts_that_became_something_else_on_PET-MAD": {"SiH* + 2 I*": 30, "SiHI* + I*": 20, "SiI2* + H*": 8, "H* + 2 I* + Si*": 1}, "formation_energy_eV": {"reaction": "2 HI(g) + SiH4(g) → SiHI2* + 2.5 H2(g)", "rev-vdW-DF2": -4.45, "r²SCAN+rVV10": -4.58, "optB88-vdW": -4.39, "RPBE": -3.13, "range": "1.45 eV, 35% of their mean size (0.19 eV without RPBE)", "signs": "agree"}, "in_rev-vdW-DF2": {"bonded": "I to 1 Ti (×2); Si to 3 Ti; H to 1 Ti", "bonds_to_the_slab_Å": {"I1–Ti(s)": [2.97], "Si2–Ti(s)": [2.48, 2.59, 2.59], "H3–Ti(s)": [2.1], "I4–Ti(s)": [2.97]}, "own_bonds_Å": {"I1–Si2": 2.57, "Si2–H3": 1.57, "Si2–I4": 2.57}, "bader_charge_e": -0.84, "bader_charges_e": {"I1": -0.42, "Si2": 0.63, "H3": -0.63, "I4": -0.42}, "work_function_eV": {"clean": 4.54, "with_it": 4.51}, "d_band_centre_of_the_bonded_atoms_when_clean_eV": 0.95, "moment_of_the_cell_μB": {"clean": 2.07, "with_it": 2.46}, "largest_move_of_a_slab_atom_Å": 0.13, "wavenumbers_cm-1": "39 41 50 72 89 106 246 300 321 593 802 1748", "poses_and_their_eV_above_it_on_the_structures_mesh": [["I to 1 Ti (×2); Si to 3 Ti; H to 1 Ti", 0.0], ["I to 1 Ti (×2); Si to 3 Ti; H to 3 Ti", 0.29], ["I to 3 Ti; Si to 1 Si and 1 Ti; I to 1 Ti", 0.43], ["I to 1 Ti (×2); Si to 2 Si and 3 Ti", 0.75]], "structure_Å": "I1 0.00 0.00 2.86; Si2 0.12 2.23 1.59; H3 -1.21 2.99 1.91; I4 1.99 3.45 2.86; Ti(s) 0.25 0.25 -0.08; Ti(s) -1.39 3.10 -0.18; Ti(s) 1.90 3.10 -0.08"}, "doubts": ["Some of these results are doubtful; see the notes after them."], "notes_on_the_results": {"doubts": ["It has no spin in r²SCAN+rVV10, which would make the slab a stronger magnet. Its energy includes rev-vdW-DF2's change with spin less the clean slab's, of -0.01 eV.", "It had the program's warning on its electronic state: unconfirmed state.", "In DFT 1 of its 5 starts didn't stay whole, and the lowest of those became SiH* + 2 I*, so this minimum may be a high and short-lived one, whose energy is no guide to how strongly the face binds it."]}, "run_times": ["a search for a fragment's poses with the learned potential PET-MAD (94 atoms): 782 s on 16 vCPUs (AMD EPYC).", "relaxations with a learned potential, and not DFT (94 atoms): 25 s on one shared H100.", "rev-vdW-DF2 relaxation of a slab, 6 runs (90 to 94 atoms): 360 to 2,996 s each on 16 vCPUs (AMD EPYC, Intel Xeon).", "rev-vdW-DF2 single point on a slab, with a search for lower electronic states, 5 runs (90 to 94 atoms): 38 to 9,352 s each on 16 vCPUs (AMD EPYC, Intel Xeon).", "r²SCAN+rVV10 single point on a slab, with a search for lower electronic states, 2 runs (90 to 94 atoms): 328 to 334 s each on 16 vCPUs (Intel Xeon).", "optB88-vdW single point on a slab, with a search for lower electronic states, 2 runs (90 to 94 atoms): 889 to 2,317 s each on 16 vCPUs (AMD EPYC, Intel Xeon).", "RPBE single point on a slab, with a search for lower electronic states, 2 runs (90 to 94 atoms): 1,175 to 1,779 s each on 16 vCPUs (AMD EPYC, Intel Xeon).", "rev-vdW-DF2 force constants of an adsorbate by finite differences in the DFT code (94 atoms): 788 s on 16 vCPUs (AMD EPYC)."]}